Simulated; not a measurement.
{"formula": "Pb(OH)I", "space_group": "Pnma", "property": "phonon spectrum", "method": {"name": "harmonic phonons by finite displacements in r²SCAN", "program": "The DFT code for the forces and phonopy 4.13 for the interpolation, with our own scripts for the force constants and sums", "known_error": "In our tests of r²SCAN on insulators without moments, the highest optical frequency at Γ, without any longitudinal shift, was typically 1.3% from the measured one (91 crystals) and the entropy at 298 K 1.2% (62), with nine in ten within about 6 and 4%, but one soft polar mode was 30% too low."}, "notes": ["The force constants are from frozen waves at 8 distinct wavevectors, on a superlattice that is at least 8 Å across.", "The LO–TO splitting is from Born charges and ε∞ found by perturbation theory with r²SCAN.", "The optical frequencies at Γ are without the shift of the longitudinal modes.", "On a superlattice under 10 Å across the displacements may be off by 5% or more, since it has few of the long waves on which they rest.", "The sums over the modes are given whether or not the crystal survives to each temperature, and leave out anharmonicity and thermal expansion.", "An instability between the calculated wavevectors could be missed, as could a weak one to a uniform strain.", "The Debye temperature is that of a Debye spectrum with the same mean frequency, and can lie far from the usual one, which rests on the sound waves.", "The dispersion's lines are in the reciprocal axes of the conventional cell, and run from Γ up to the wave that doubles the primitive cell. A point with * is interpolated, which is least sure for the lowest branches, and can make a real mode imaginary. At ζ = 0 the longitudinal modes have their shift for that direction. On a superlattice under 10 Å across, a low mode with * can be off by half or more, as one was in our test of HfVGe.", "Wavevectors q are in the reciprocal axes of the conventional cell.", "The vibrations are calculated without spin–orbit coupling, which can shift them with such heavy atoms.", "The remaining notes are on the crystal's structure and ground state.", "The gap in r²SCAN is typically 20 to 30% too narrow, by our tests.", "With spin–orbit coupling a gap in r²SCAN is usually too narrow, so it needn't be nearer the real one than the gap without."], "values": {"has_imaginary_modes": false, "highest_frequency_cm-1": 3724, "optical_frequencies_at_gamma_cm-1": [23, 27, 30, 42, 43, 46, 47, 47, 49, 50, 50, 51, 56, 62, 64, 71, 73, 73, 87, 104, 107, 197, 198, 253, 254, 259, 261, 265, 272, 304, 314, 320, 321, 613, 620, 621, 628, 660, 660, 684, 688, 3719, 3721, 3721, 3722], "highest_longitudinal_frequency_at_gamma_cm-1": 3724, "frequencies_at_zone_boundary_cm-1": {"q = (0, 0, 1/2)": [17, 17, 18, 18, 35, 35, 41, 41, 44, 44, 46, 46, 49, 49, 55, 55, 66, 66, 73, 73, 94, 94, 105, 105, 197, 197, 253, 253, 260, 260, 272, 272, 317, 317, 321, 321, 616, 616, 626, 626, 660, 660, 687, 687, 3720, 3720, 3722, 3722], "q = (1/2, 0, 0)": [21, 21, 24, 24, 31, 31, 40, 40, 44, 44, 48, 48, 49, 49, 58, 58, 62, 62, 75, 75, 82, 82, 108, 108, 196, 196, 254, 254, 260, 260, 268, 268, 317, 317, 325, 325, 618, 618, 624, 624, 669, 669, 683, 683, 3721, 3721, 3723, 3723], "q = (1/2, 0, 1/2)": [21, 21, 25, 25, 33, 33, 42, 42, 46, 46, 46, 46, 49, 49, 58, 58, 63, 63, 75, 75, 78, 78, 108, 108, 196, 196, 254, 254, 260, 260, 268, 268, 320, 320, 321, 321, 618, 618, 625, 625, 671, 671, 677, 677, 3722, 3722, 3722, 3722], "q = (0, 1/2, 1/2)": [32, 32, 34, 34, 46, 46, 50, 50, 56, 56, 58, 58, 68, 68, 71, 71, 72, 72, 74, 74, 96, 96, 102, 102, 228, 228, 232, 232, 239, 239, 242, 242, 322, 322, 328, 328, 626, 626, 660, 660, 662, 662, 668, 668, 3720, 3720, 3720, 3720], "q = (0, 1/2, 0)": [33, 33, 34, 34, 47, 47, 49, 49, 57, 57, 59, 59, 64, 64, 71, 71, 74, 74, 75, 75, 99, 99, 100, 100, 229, 229, 231, 231, 239, 239, 241, 241, 324, 324, 326, 326, 626, 626, 660, 660, 662, 662, 668, 668, 3719, 3719, 3720, 3720], "q = (1/2, 1/2, 1/2)": [33, 33, 33, 33, 53, 53, 53, 53, 57, 57, 57, 57, 66, 66, 66, 66, 73, 73, 73, 73, 99, 99, 99, 99, 230, 230, 230, 230, 240, 240, 240, 240, 325, 325, 325, 325, 641, 641, 641, 641, 666, 666, 666, 666, 3720, 3720, 3720, 3720], "q = (1/2, 1/2, 0)": [34, 34, 34, 34, 52, 52, 52, 52, 57, 57, 57, 57, 66, 66, 66, 66, 73, 73, 73, 73, 99, 99, 99, 99, 230, 230, 230, 230, 240, 240, 240, 240, 325, 325, 325, 325, 640, 640, 640, 640, 666, 666, 666, 666, 3720, 3720, 3720, 3720]}, "dispersion_cm-1": {"(ζ, 0, 0)": {"ζ = 0": [0, 0, 0, 23, 27, 30, 42, 43, 46, 47, 49, 50, 50, 51, 53, 56, 63, 68, 73, 73, 87, 88, 104, 107, 197, 198, 253, 254, 259, 261, 265, 273, 304, 320, 321, 347, 613, 620, 621, 628, 660, 677, 684, 688, 3719, 3721, 3721, 3724], "ζ = 1/4*": [12, 13, 22, 23, 27, 30, 41, 42, 46, 47, 48, 48, 50, 50, 55, 56, 60, 68, 71, 74, 85, 86, 106, 108, 197, 197, 253, 254, 259, 261, 265, 272, 307, 320, 322, 338, 614, 620, 621, 627, 662, 678, 679, 687, 3720, 3721, 3722, 3724], "ζ = 1/2": [21, 21, 24, 24, 31, 31, 40, 40, 44, 44, 48, 48, 49, 49, 58, 58, 62, 62, 75, 75, 82, 82, 108, 108, 196, 196, 254, 254, 260, 260, 268, 268, 317, 317, 325, 325, 618, 618, 624, 624, 669, 669, 683, 683, 3721, 3721, 3723, 3723]}, "(0, ζ, 0)": {"ζ = 0": [0, 0, 0, 23, 27, 30, 43, 46, 47, 47, 49, 50, 50, 51, 56, 62, 63, 71, 73, 73, 80, 87, 104, 107, 198, 253, 254, 259, 261, 264, 265, 272, 304, 314, 320, 321, 620, 621, 628, 649, 660, 660, 684, 688, 3719, 3721, 3721, 3722], "ζ = 1/4*": [19, 23, 25, 28, 35, 41, 47, 51, 55, 56, 58, 59, 61, 63, 64, 68, 72, 72, 77, 79, 81, 84, 98, 102, 229, 238, 239, 240, 242, 255, 260, 265, 311, 312, 323, 325, 625, 628, 640, 656, 664, 664, 673, 675, 3719, 3720, 3720, 3721], "ζ = 1/2": [33, 33, 34, 34, 47, 47, 49, 49, 57, 57, 59, 59, 64, 64, 71, 71, 74, 74, 75, 75, 99, 99, 100, 100, 229, 229, 231, 231, 239, 239, 241, 241, 324, 324, 326, 326, 626, 626, 660, 660, 662, 662, 668, 668, 3719, 3719, 3720, 3720]}, "(0, 0, ζ)": {"ζ = 0": [0, 0, 0, 23, 27, 30, 42, 43, 46, 47, 47, 49, 50, 50, 51, 62, 63, 71, 73, 73, 87, 98, 104, 107, 197, 198, 253, 254, 259, 261, 272, 272, 314, 320, 320, 321, 613, 620, 621, 628, 660, 660, 686, 688, 3719, 3721, 3722, 3722], "ζ = 1/4*": [10, 10, 19, 22, 24, 34, 42, 44, 45, 46, 47, 48, 48, 49, 52, 59, 64, 69, 73, 73, 90, 97, 104, 107, 197, 197, 253, 253, 259, 261, 272, 272, 315, 319, 320, 321, 614, 618, 623, 627, 660, 660, 686, 688, 3720, 3721, 3722, 3722], "ζ = 1/2": [17, 17, 18, 18, 35, 35, 41, 41, 44, 44, 46, 46, 49, 49, 55, 55, 66, 66, 73, 73, 94, 94, 105, 105, 197, 197, 253, 253, 260, 260, 272, 272, 317, 317, 321, 321, 616, 616, 626, 626, 660, 660, 687, 687, 3720, 3720, 3722, 3722]}}, "density_of_states": {"bin_width_cm-1": 200, "percent_of_modes": [50, 25, 0, 17, 0, 0, 0, 0, 0, 0, 0, 0, 0, 0, 0, 0, 0, 0, 8]}, "mean_frequency_cm-1": 515, "mean_frequency_by_element_cm-1": {"Pb": 63, "O": 347, "H": 1588, "I": 62}, "debye_temperature_of_the_mean_frequency_K": 988, "widest_gap_cm-1": 3031, "branch_groups": [{"branches": 24, "range_cm-1": [0, 109], "kinetic_energy_percent": {"I": 50, "Pb": 48}}, {"branches": 8, "range_cm-1": [196, 278], "kinetic_energy_percent": {"O": 90}}, {"branches": 4, "range_cm-1": [304, 347], "kinetic_energy_percent": {"O": 90}}, {"branches": 8, "range_cm-1": [613, 688], "kinetic_energy_percent": {"H": 93}}, {"branches": 4, "range_cm-1": [3719, 3724], "kinetic_energy_percent": {"H": 94}}], "zero_point_energy_meV_per_atom": 95.8, "vibrational_free_energy_meV_per_atom": {"50 K": 94, "100 K": 87, "200 K": 64, "298 K": 32, "600 K": -103, "1000 K": -335}, "vibrational_entropy_J_per_K_mol_atoms": {"50 K": 8.5, "100 K": 16.7, "200 K": 27.7, "298 K": 35.2, "600 K": 49.8, "1000 K": 61.2}, "isochoric_heat_capacity_J_per_K_mol_atoms": {"50 K": 9.9, "100 K": 13.8, "200 K": 17.7, "298 K": 19.7, "600 K": 21.9, "1000 K": 22.8}, "isochoric_specific_heat_at_298_K_J_per_g_K": 0.225, "mean_on_site_force_constant_N_per_m": {"Pb": 79, "O": 334, "H": 274, "I": 32}, "rms_displacement_along_one_axis_at_298_K_Å": {"Pb": 0.158, "O": 0.139, "H": 0.219, "I": 0.146}, "rms_displacement_along_one_axis_at_0_K_Å": {"Pb": 0.043, "O": 0.067, "H": 0.151, "I": 0.048}, "rms_displacement_by_axis_at_298_K_Å": {"Pb": {"a": 0.159, "b": 0.14, "c": 0.174}, "O": {"a": 0.139, "b": 0.123, "c": 0.154}, "H": {"a": 0.22, "b": 0.237, "c": 0.197}, "I": {"a": 0.149, "b": 0.141, "c": 0.148}}}, "structure": {"cell": {"a": 7.915, "b": 4.233, "c": 10.557}, "sites": [["Pb", "4c", 0.1803, 0.25, 0.0794], ["O", "4c", 0.3858, 0.25, 0.4656], ["H", "4c", 0.3146, 0.25, 0.3911], ["I", "4c", 0.4483, 0.25, 0.8189]], "relaxed_in": "r²SCAN", "starting_structure": "a measured one from the Crystallography Open Database"}, "ground_state": {"method": "r²SCAN", "program": "dft", "energy_above_hull_meV_per_atom": 0, "magnetic_order": "none"}, "notes_on_the_results": {"notes": ["The zone's boundary is listed only where a wave doubles the cell. The softest mode there has 78% of its kinetic energy on Pb and 18% on I, and moves the atoms mostly along b. Pb moves furthest."]}, "run_times": {"this_property": ["r²SCAN single point, 17 runs (16 atoms, 48 k-points): 20 to 32 s each on 4 vCPUs (AMD EPYC), summing to 8.3 min.", "r²SCAN single point, 48 runs (32 atoms, 24 k-points): 14 to 22 s each on 16 vCPUs (AMD EPYC), summing to 13 min.", "r²SCAN DFPT permittivity and Born charges with their ground state (16 atoms, 36 k-points, further k-points of its own for the field's response): 22 s on 16 vCPUs (AMD EPYC).", "phonopy, phonon spectrum and thermal properties from given force constants (16 atoms): 4 s on 4 vCPUs (AMD EPYC).", "phonopy, phonon density of states from given force constants (16 atoms): 3 s on 4 vCPUs (AMD EPYC).", "phonopy, phonon dispersion from given force constants (16 atoms): 2 s on 4 vCPUs (AMD EPYC).", "Together these used 4.2 vCPU-hours."]}}